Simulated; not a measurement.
{"series": "Pt(CH3)*, on the clean faces of conductors", "what_changes": "the face", "about": "These values are gathered from the members' own records, and the series may have further members that aren't given here. A pair of members is compared in the methods that have both. The methods disagree on it if two put it in opposite orders, each by more than any stated margin, and it's otherwise too close to tell if one is within that margin. Signs are counted likewise. A percentage is null where the mean size is within the margin. Agreement between methods doesn't show that they're right.", "quantities": [{"quantity": "the energy of Pt(solid) + CH4(g) → Pt(CH3)* + 0.5 H2(g), in eV", "methods_and_checks": ["Plane-wave PAW DFT. rev-vdW-DF2 made the structures and vibrations, from starts that learned potentials proposed, and r²SCAN+rVV10, optB88-vdW and RPBE are single points on those structures. optB88-vdW is close kin to rev-vdW-DF2, so their agreement shows little, and RPBE has no dispersion, so it binds large fragments too weakly. A star marks what is adsorbed. Each fragment is alone in its cell on a clean face, where a film that grows is crowded and rough. Energies are electronic, with no zero-point energy unless they say so. Against 9 binding energies of H, O and small molecules on Ru, Rh and Ir, derived from measurements, the mean absolute error was 0.33 eV (29% of the mean size) in rev-vdW-DF2, 0.49 (43%) in r²SCAN+rVV10, 0.33 (29%) in optB88-vdW and 0.29 (25%) in RPBE. In rev-vdW-DF2, all of them were too strong. RPBE's error is mostly that of NH₃ and two alkanes, which it binds too weakly or not at all. In rev-vdW-DF2, 7 differences between them of over 0.2 eV (0.61 on average) were 25% off, and 100% had the right sign. So rev-vdW-DF2 missed our pass mark (0.2 eV and 25%, with differences under 50% off and 85% right in sign). Trends between faces are barely tested. No measured case had a halogen, a precursor or a large ligand, or was on Mo or a compound. In all 26 whole reactions that were checked against tabulated enthalpies (of metal halides, carbonyls and RuO₄), all four methods put the way from the gaseous precursor to the film too far uphill, by a mean 1.6 to 1.9 eV a molecule (47% to 57% of the mean size). Their spread doesn't show this error, and how it's shared among the steps is unknown."], "members": [{"member": "Pt(111)", "rev-vdW-DF2": 1.12, "r²SCAN+rVV10": 1.04, "optB88-vdW": 1.09, "RPBE": 1.28}, {"member": "PtSi(011)", "rev-vdW-DF2": 0.47, "r²SCAN+rVV10": 0.39, "optB88-vdW": 0.44, "RPBE": 0.35}], "agreement": {"margin": 0.05, "all methods but RPBE": {"on_each_member's_sign": {"agree": 2, "disagree": 0}, "on_each_pair's_order": {"agree": 1, "disagree": 0}}, "all methods": {"on_each_member's_sign": {"agree": 2, "disagree": 0}, "on_each_pair's_order": {"agree": 1, "disagree": 0}}, "r²SCAN+rVV10 against rev-vdW-DF2": {"on_each_member's_sign": {"agree": 2, "disagree": 0}, "on_each_pair's_order": {"agree": 1, "disagree": 0}, "mean_difference": -0.08, "mean_absolute_difference_as_percent_of_the_mean_size": 10.1, "mean_absolute_difference_in_changes_between_members_as_percent_of_their_mean_size": 0.0}, "optB88-vdW against rev-vdW-DF2": {"on_each_member's_sign": {"agree": 2, "disagree": 0}, "on_each_pair's_order": {"agree": 1, "disagree": 0}, "mean_difference": -0.03, "mean_absolute_difference_as_percent_of_the_mean_size": 3.8, "mean_absolute_difference_in_changes_between_members_as_percent_of_their_mean_size": 0.0}, "RPBE against rev-vdW-DF2": {"on_each_member's_sign": {"agree": 2, "disagree": 0}, "on_each_pair's_order": {"agree": 1, "disagree": 0}, "mean_difference": 0.02, "mean_absolute_difference_as_percent_of_the_mean_size": 17.6, "mean_absolute_difference_in_changes_between_members_as_percent_of_their_mean_size": 43.1}}}]}